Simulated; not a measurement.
{"formula": "Ni8Cu", "space_group": "I4/mmm", "property": "magnetic moments under pressure", "method": {"name": "r²SCAN, from cells of slightly less and more volume with the shape and atoms relaxed, at 0 K", "program": "dft", "known_error": "In our tests of r²SCAN on three strongly magnetic metals, the net moment's fall with pressure was within 12% of the measured one in two of them, but three times too small in YFe₂, and in 29 crystals whose d ln m/d ln V was 1 or more, another meta-GGA found no magnetic order in half, and typically differed by a factor of two in the rest."}, "notes": ["The remaining notes are on the crystal's structure and ground state.", "r²SCAN can give a metal moments that are too large, or that the real one lacks, and can choose the wrong order."], "values": {"log_moment_slope_with_log_volume": 0.55, "hydrostatic_bulk_modulus_GPa": 215}, "structure": {"cell": {"a": 7.401, "c": 3.483}, "sites": [["Ni", "8h", 0.3311, 0.3311, 0], ["Ni", "8i", 0.3348, 0, 0], ["Cu", "2a", 0, 0, 0]], "relaxed_in": "r²SCAN", "starting_structure": "a calculated one from the Alexandria database"}, "ground_state": {"method": "r²SCAN", "program": "dft", "energy_above_hull_meV_per_atom": 30, "magnetic_order": "ferromagnetic"}, "notes_on_the_results": {"notes": ["With 2% less and more volume (steps of 0.02 in ln V), and the shape and atoms relaxed, in the same magnetic order, the pressure changes by +4.51 and −4.08 GPa, which is a bulk modulus of 215 GPa. Each 1% of volume changes a by 0.34% and c by 0.32%.", "The integral of the spin density's size, which is 0.78 μB per atom, changes by −1.11% when squeezed and by +1.11% when stretched, so d ln m/d ln V is 0.55. The net moment changes by −0.037 and +0.036 μB per formula unit."]}, "run_times": {"this_property": ["r²SCAN relaxation in a fixed cell, 5 runs (9 atoms, 1,029 k-points, spin-polarised): from 15 s to 59 s (both of those: 3 steps) on 16 vCPUs, summing to 2.7 min."]}}